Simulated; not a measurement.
{"formula": "YAl", "space_group": "Cmcm", "property": "surface energy and work function", "of": {"face": "(0 1 0)", "termination": "Y, with Al at 0.77 Å beneath it as cut"}, "method": {"name": "r²SCAN on a slab", "program": "dft", "known_error": "In our r²SCAN tests on four faces of Fe and Ni, work functions were 0.25 to 1.0 eV too low, and Fe's mean surface energy matched measurement; other magnets' are untested."}, "notes": ["The slab was started in the crystal's magnetic order, and no other was tried at the face.", "The surface stress is rough: in our test on one face of a metal, it went from 0.8 to 1.9 N/m with the mesh and the thickness.", "The cut breaks 21.8 Y–Y (3.89 Å) and 10.9 Y–Al (3.21 Å) bonds per nm², for the two new faces together.", "The slab is bare and stoichiometric. A learned potential (PET-OMat) chose its cut and starting positions, from which r²SCAN relaxed it. A reconstruction may have been missed, and no other thickness was tried."], "caution": "The crystal's structure or ground state is in some doubt; see the notes after the results.", "structure": {"cell": {"a": 4.372, "b": 11.16, "c": 4.193}, "sites": [["Y", "4c", 0, 0.1407, 0.25], ["Al", "4c", 0, 0.4286, 0.25]], "relaxed_in": "r²SCAN", "starting_structure": "a calculated one from the Materials Project", "slab": {"atoms": 12, "thickness_A": 16.7, "surface_cell": {"a": 4.19, "b": 4.37, "gamma": 90.0}}}, "values": {"surface_energy_J_per_m2": 0.83, "work_function_eV": 3.07, "tensile_surface_stress_averaged_over_directions_N_per_m": 0.7, "outer_atoms_move_out_from_slab_middle_A": {"Y": -0.13}}, "ground_state": {"method": "r²SCAN", "program": "dft", "energy_above_hull_meV_per_atom": 9, "magnetic_order": "ferromagnetic"}, "notes_on_the_results": {"notes": ["The remaining notes are on the crystal's structure and ground state.", "The crystal lies 9 meV per atom above another structure of this formula, one built by analogy with a form of TbAl, in space group Pbcm.", "DFT often gives a metal weak moments that the real one lacks, so this one's may not be real."]}, "run_times": {"this_property": ["The learned potential PET-OMat, first guess at the structure, which DFT may not use (4 atoms): 10 s on 4 vCPUs (Intel Xeon).", "The learned potential PET-OMat, screening and relaxations of candidate slabs, 3 runs (at most 96 atoms): from 17 s (1 face) to 87 s (12 faces) on 16 vCPUs, summing to 2.3 min.", "r²SCAN relaxation in a fixed cell, 3 runs (12 atoms, spin-polarised, cell with vacuum, 4 steps): from 19 s to 31 s (both of those: 81 k-points) on 16 vCPUs (AMD EPYC), summing to 70 s.", "r²SCAN single point, 6 runs (spin-polarised): from 21 s (4 atoms, 2,028 k-points) to 45 s (12 atoms, 169 k-points, cell with vacuum) on 16 vCPUs (AMD EPYC), summing to 2.9 min.", "Together these used 1.7 vCPU-hours.", "These runs were for 3 cuts of its faces together."]}}